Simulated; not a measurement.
{"material": "amorphous Al₅₇Si₃₁Ge₁₂ oxide", "family": "silicate glasses and oxynitrides", "design": {"base": "Al", "second": "Si", "second_percent": 31, "third": "Ge", "third_percent": 12, "fourth": null, "fourth_percent": 0, "nitrogen": 0}, "nominal_atomic_percent": {"Al": 20.99, "Ge": 4.42, "O": 63.17, "Si": 11.42}, "method": "The learned potential PET-MAD-S 1.6 cooled 6 melts of about 100 atoms (starting temperature 3400 to 4000 K) at 76 to 88 K/ps, with its pressure corrected to DFT's, to 45% of their starting temperature, and then to 300 K in a few ps. r²SCAN+rVV10 then relaxed each glass's atoms and volume at 0 K. Springs kept the hot anions from pairing. So fast a quench leaves more disorder than a real glass has, and the composition may really crystallise or unmix. VASP then calculated the cells in r²SCAN+rVV10 at one k-point, without spin. A cell counts as relaxed if no force is over 0.15 eV/Å. A learned potential proposes how the ions follow a strain or a field, and directions in which it slides are pinned. That can leave one cell's modulus a fifth too high. The moduli are Voigt's averages, an upper bound. Neighbours are counted within 1.32 times the cation's usual distance to its three nearest anions, and their means are over the cations. The mean bond length averages each kind of bond's median. The formation energy is from the elements' crystals and molecules, whose runs had their own cutoff and k-meshes, with no correction. The electrons' responses are plain r²SCAN's. The spectrum is of independent electrons on a finer mesh, with the empty bands raised by HSE06's shift. Tauc's line is fitted where α is 30,000 to 200,000 per cm, and no gap is given where it ends well below the cells' lowest transitions. The index is at 633 nm, from ε∞ in a finite field, with that spectrum's dispersion.", "check_against_measurements": {"summary": "Against measurements on dense films and bulk glasses of oxides and oxynitrides, this method's mean error, and its root-mean-square error in a change, were: density 1% low and 5% (45 cases); Young's modulus 18% low and 21% (29 cases); index 1% high and 3% (34 cases); dielectric constant κ 3% low and 37% (76 cases); Tauc gap 13% low and 23% (31 cases, and 1 with no value). Over amorphous materials of all sorts, they were 1% high and 2% for 50 bond lengths, and 1% high and 13% for 53 coordination numbers. No formation energy or thermal conductivity was compared.", "properties": {"density": {"bar": "met", "least_change_taken_as_resolved": "12%"}, "Young's modulus": {"bar": "missed, with an error in a change of 21% (23% among films), against a bar of 11% and 64% for predicting no change", "least_change_taken_as_resolved": "26%"}, "refractive index": {"bar": "missed, with an error in a change of 4.1% among films, against a bar of 3.5% and 19% for predicting no change", "least_change_taken_as_resolved": "7%"}, "dielectric constant κ": {"bar": "missed, with an error in a change of 37% (45% among films), against a bar of 15% and 90% for predicting no change", "least_change_taken_as_resolved": "57%"}, "Tauc gap": {"bar": "missed, with an error in a change of 23%, against a bar of 9% and 39% for predicting no change", "least_change_taken_as_resolved": "26%"}, "mean bond length": {"bar": "missed, with an error in a change of 2.7% among films, against a bar of 2% and 22% for predicting no change", "least_change_taken_as_resolved": "4%"}, "mean coordination number": {"bar": "missed, with an error in a change of 13% (15% among films), against a bar of 10% and 69% for predicting no change", "least_change_taken_as_resolved": "17%"}}}, "density_g_per_cm3": {"mean": 3.03, "standard_error": 0.049, "cells": 6}, "youngs_modulus_gpa": {"mean": 110.38, "standard_error": 5.389, "cells": 6}, "refractive_index": {"mean": 1.612, "standard_error": 0.009, "cells": 4}, "static_dielectric_constant": {"mean": 6.7, "standard_error": 0.43, "cells": 4}, "tauc_gap_ev": {"mean": 5.192, "standard_error": 0.159, "cells": 4}, "mean_coordination": {"mean": 4.311, "standard_error": 0.044, "cells": 6}, "mean_bond_length_angstrom": {"mean": 1.747, "standard_error": 0.004, "cells": 6}, "formation_energy_ev_per_atom": {"mean": -2.907, "standard_error": 0.015, "cells": 6}, "reuss_lower_bound_on_youngs_modulus_gpa": 104.84, "neighbours": {"Al": {"O": {"number": 4.492, "median_distance_angstrom": 1.804}}, "Ge": {"O": {"number": 4.259, "median_distance_angstrom": 1.764}}, "O": {"Al": {"number": 1.486, "median_distance_angstrom": 1.804}, "Ge": {"number": 0.302, "median_distance_angstrom": 1.764}, "Si": {"number": 0.724, "median_distance_angstrom": 1.623}}, "Si": {"O": {"number": 4.0, "median_distance_angstrom": 1.623}}}, "spectrum": {"note": "Near and below the gap it includes the defect states that so fast a quench leaves.", "photon_energy_ev": [4.2, 4.7, 5.2, 5.7, 6.2, 6.7, 7.2, 7.7, 8.2], "epsilon_2": [0.0, 0.0, 0.007, 0.024, 0.11, 0.259, 0.413, 0.518, 0.682]}, "notes_on_the_results": {"remarks": ["HSE06's highest filled and lowest empty levels at Γ, which may be a defect's, lie 4.96, 5.43, 5.14, 5.12 eV apart in the cells. It puts the six levels on each side of the gap 1.26 eV further apart, on average, than r²SCAN does.", "Tauc's line is fitted to the cells' mean r²SCAN spectrum of independent electrons, raised by that much, where α is 30,000 to 200,000 cm⁻¹. α first reaches 10,000 cm⁻¹ at 6.05 eV and 100,000 cm⁻¹ at 7.50 eV.", "The cells' own indices are 1.601, 1.631, 1.622, 1.594, and those cells' mean density is 2.991 g/cm³."]}, "run_times": ["melt and quench on the learned potential PET-MAD-S 1.6 (with VASP's single points, to correct its pressure), 6 runs (98 to 103 atoms): 4,988 to 10,825 s each on 4 vCPUs (AMD EPYC).", "r²SCAN+rVV10 relaxation in VASP, 6 runs (98 to 103 atoms): 311 to 520 s each on 16 vCPUs (AMD EPYC).", "r²SCAN response to a field in VASP, 4 runs (98 to 103 atoms): 432 to 952 s each on 16 vCPUs (AMD EPYC, Intel Xeon).", "r²SCAN+rVV10 force constants in VASP, 4 runs (98 to 103 atoms): 639 to 1,505 s each on 16 vCPUs (AMD EPYC).", "r²SCAN+rVV10 elastic constants in VASP, 6 runs (98 to 103 atoms): 835 to 2,206 s each on 16 vCPUs (AMD EPYC).", "HSE06 levels in VASP, 4 runs (98 to 103 atoms): 96 to 212 s each on 16 vCPUs (AMD EPYC).", "r²SCAN optical spectrum in VASP, 4 runs (98 to 103 atoms): 315 to 493 s each on 16 vCPUs (AMD EPYC, Intel Xeon)."]}